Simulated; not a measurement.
{"formula": "SbBr11", "space_group": "P-1", "property": "Bader charges", "method": {"name": "r²SCAN+rVV10, with Bader's analysis of the density", "program": "our DFT code", "known_error": "In our tests on over 100 crystals, our DFT code's and VASP's mean charges of an element differed by 0.01 e in the median, and by about 0.3 e at most, in perchlorates, where our DFT code's match a calculation with all the electrons."}, "notes": ["Sites are numbered by element in the order of the structure's list, and are given only where an element's atoms differ by 0.05 e or more.", "A Bader charge is not an oxidation state: in a salt it's usually smaller, and in an alloy it also counts how the atoms share the space.", "Our own script averages the atoms' charges, and gives any maximum of the density on a bond between two like atoms of a non-metal or metalloid to those atoms.", "The values leave out spin–orbit coupling.", "The remaining notes are on the crystal's structure and ground state.", "The gap of a halide in r²SCAN+rVV10 is typically 25 to 35% too narrow, by our tests."], "caution": "The crystal's structure or ground state is in some doubt; see the notes after the results.", "values": {"mean_charges_e": {"Sb": 1.82, "Br": -0.17}, "charges_of_unlike_sites_e": {"Br1": 0.06, "Br2": -0.38, "Br3": -0.38, "Br4": -0.28, "Br5": 0.05, "Br6": 0.04}, "mean_basin_volumes_Å3": {"Sb": 15.2, "Br": 34.5}}, "structure": {"cell": {"a": 7.138, "b": 8.05, "c": 7.419, "alpha": 92.18, "beta": 110.31, "gamma": 86.56}, "sites": [["Sb", "1a", 0, 0, 0], ["Br", "1g", 0, 0.5, 0.5], ["Br", "2i", 0.1196, 0.6959, 0.0526], ["Br", "2i", 0.2249, 0.0351, 0.8029], ["Br", "2i", 0.2877, 0.0761, 0.3257], ["Br", "2i", 0.3438, 0.4156, 0.7392], ["Br", "2i", 0.4731, 0.3423, 0.2819]], "relaxed_in": "r²SCAN+rVV10", "starting_structure": "a calculated one from the Alexandria database"}, "ground_state": {"method": "r²SCAN+rVV10", "program": "our DFT code", "energy_above_hull_meV_per_atom": 13, "magnetic_order": "none"}, "notes_on_the_results": {"notes": ["The remaining notes are on the crystal's structure and ground state.", "The crystal's relaxation moved far from the starting structure."]}, "run_times": {"this_property": ["Our DFT code, r²SCAN+rVV10 single point with Bader charges (12 atoms, 120 k-points): 12 s on 16 vCPUs (Intel Xeon)."]}}